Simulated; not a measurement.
{"formula": "CuAuAl2", "space_group": "Pmm2", "property": "Mössbauer parameters", "of": {"nucleus": "197Au"}, "method": {"name": "r²SCAN", "program": "dft", "known_error": "Those of linear gold(I) were 11 to 38% too small, and those of square-planar gold(III) up to 1.9 mm/s off, most of all where the measured one is near zero."}, "notes": ["Spin–orbit coupling is left out, which can move the gradients at and beside Au. In our tests it moved some heavy elements' by next to nothing, and Bi's in Bi₂Se₃ by over half.", "The line was fitted to shifts from −1.47 to +2.45 mm/s, so one outside that range may be further off."], "values": {"sites": {"Au": {"isomer_shift_mm_per_s": null, "quadrupole_splitting_mm_per_s": -1.61, "Vzz_1e21_V_per_m2": -14.8, "asymmetry": 0.42, "Vzz_axis": "along c (towards a neighbouring Al)"}}}, "structure": {"cell": {"a": 3.085, "b": 3.679, "c": 5.242}, "sites": [["Cu", "1a", 0, 0, 0], ["Au", "1d", 0.5, 0.5, 0.294], ["Al", "1a", 0, 0, 0.5158], ["Al", "1d", 0.5, 0.5, 0.8031]], "relaxed_in": "r²SCAN", "starting_structure": "a calculated one from the Alexandria database"}, "ground_state": {"method": "r²SCAN", "program": "dft", "energy_above_hull_meV_per_atom": 135, "magnetic_order": "none"}, "notes_on_the_results": {"notes": ["The parameters are for atoms at rest. Velocities are for the γ ray of 77.3 keV. The splitting has the sign of eQVzz, for the ground level's tabulated quadrupole moment Q of +547 mb (Stone, IAEA, INDC(NDS)-0833, 2021).", "At Au the isomer shift comes out as +3.39 mm/s.", "By Löwdin's projections in the DFT code, Au's d orbitals hold 9.58 electrons, and dxy + dx²−y² − (dxz + dyz)/2 − dz² is +0.04, with z along the axis of Vzz. These counts move charge from anions to cations, so they compare only between sites with like neighbours, and to about 0.03 electron. A positive imbalance makes Vzz more positive, but uneven p orbitals, which aren't counted, often outweigh it.", "The isomer shift is against a source in Pt, from the density at the nucleus by a straight line that is fitted to the measured shifts of 12 sites. It misses those by nearly a fifth of their range, so the shift isn't given as a value."]}, "run_times": {"this_property": ["r²SCAN single point with electric field gradients (4 atoms, 16,380 k-points): 79 s on 4 vCPUs (Intel Xeon).", "r²SCAN single point with electric field gradients on a coarser k-mesh as a check (4 atoms, 6,336 k-points): 38 s on 4 vCPUs (Intel Xeon).", "r²SCAN single point (4 atoms, 3,510 k-points): 65 s on 4 vCPUs (Intel Xeon).", "Together these used 12 vCPU-minutes."]}}